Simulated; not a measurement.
{"fragment": "HN(CH3)2", "formula": "C2H7N", "face": "Ru(0001)", "about": "Part of a network of reactions for the thermal atomic layer deposition of Ru on itself. The slab was cut from the crystal at rev-vdW-DF2's lattice (a = 2.711, c = 4.276 Å), and is 6.4 Å thick, with its lowest 50% of atoms held. In rev-vdW-DF2's tests of this slab with Cl, CO and an adatom, a finer k-mesh than the energies' moved an energy of adsorption by up to 0.01 eV (0.5%), a wider cell (where the site was the same) by 0.01 eV (0.6%), and more held layers by 0.07 eV (3.3%), where the percentages are of those energies' mean size.", "method": "Plane-wave PAW DFT. rev-vdW-DF2 made the structures and vibrations, from starts that learned potentials proposed, and r²SCAN+rVV10, optB88-vdW and RPBE are single points on those structures. optB88-vdW is close kin to rev-vdW-DF2, so their agreement shows little, and RPBE has no dispersion, so it binds large fragments too weakly. A star marks what is adsorbed. Each fragment is alone in its cell on a clean face, where a film that grows is crowded and rough. Energies are electronic, with no zero-point energy unless they say so. The slab is Ru64, with its lowest 32 atoms held, in a cell of 1.02 nm² by 22.5 Å, with a dipole correction. Its k-mesh is 2×2 shifted for structures and 3×3 shifted for energies, which are extrapolated from a Gaussian smearing of 0.2 eV. Each energy had a search for lower electronic states. rev-vdW-DF2's also tested for a magnet, and the other methods have spin only where it found one. Free molecules and solids were relaxed in rev-vdW-DF2 too, in cells and meshes of their own, and each method has one cutoff for them and the slab. Atoms count as bonded within 1.22 times the sum of their covalent radii plus 0.1 Å, and hollows of different stacking aren't told apart. Wavenumbers are with the slab held still, so by the reduced mass the stretch of a bond to one of its atoms is too low, by up to about half where that atom is much the lighter.", "search": "The learned potential PET-MAD relaxed 112 starts, which were made by docking it at random sites. It then tried 64 changes to the lowest. Another learned potential relaxed 144 more starts. DFT relaxed 2 of the proposed structures.", "known_errors": ["Against 9 binding energies of H, O and small molecules on Ru, Rh and Ir, derived from measurements, the mean absolute error was 0.33 eV (29% of the mean size) in rev-vdW-DF2, 0.49 (43%) in r²SCAN+rVV10, 0.33 (29%) in optB88-vdW and 0.29 (25%) in RPBE. In rev-vdW-DF2, all of them were too strong. RPBE's error is mostly that of NH₃ and two alkanes, which it binds too weakly or not at all. In rev-vdW-DF2, 7 differences between them of over 0.2 eV (0.61 on average) were 25% off, and 100% had the right sign. So rev-vdW-DF2 missed our pass mark (0.2 eV and 25%, with differences under 50% off and 85% right in sign). Trends between faces are barely tested. No measured case had a halogen, a precursor or a large ligand, or was on Mo or a compound.", "A random 75 early fragments were searched again, about three times as hard and from another seed. In rev-vdW-DF2 that found a state over 0.1 eV lower (3% of a mean formation energy) in 6 of them, by at most 0.8 eV. The larger ones among them had had about 50 to 65 starts on PET-MAD, where later ones have 112."], "adsorption_energy_eV": {"reaction": "HN(CH3)2(g) → HN(CH3)2*", "rev-vdW-DF2": -1.41, "r²SCAN+rVV10": -1.61, "optB88-vdW": -1.44, "RPBE": -0.43, "range": "1.18 eV, 97% of their mean size (0.20 eV without RPBE)", "signs": "agree"}, "formation_energy_eV": {"reaction": "2 CH4(g) + NH3(g) → HN(CH3)2* + 2 H2(g)", "rev-vdW-DF2": 0.48, "r²SCAN+rVV10": 0.51, "optB88-vdW": 0.44, "RPBE": 1.76, "range": "1.32 eV, 166% of their mean size (0.07 eV without RPBE)", "signs": "agree"}, "desorption": {"about": "Whole, by detailed balance with an ideal gas, assuming that every collision sticks with no barrier, on 15 sites a nm². It may react sooner. The adsorbate's atoms vibrate harmonically on a rigid slab, with imaginary modes and those under 50 cm⁻¹ raised to that, which understates the entropy of what is loosely bound.", "°C": [200, 300, 400], "rev-vdW-DF2_zero_point_change_on_adsorbing_eV": 0.06, "free_energy_of_adsorption_at_10_Pa_eV": {"rev-vdW-DF2": [-0.12, 0.13, 0.38], "r²SCAN+rVV10": [-0.32, -0.06, 0.19], "optB88-vdW": [-0.14, 0.11, 0.36]}, "log10_rate_constant_per_s": {"rev-vdW-DF2": [2.8, 5.2, 6.9], "r²SCAN+rVV10": [0.7, 3.5, 5.4], "optB88-vdW": [2.5, 5.0, 6.7], "range": [2.1, 1.7, 1.5]}, "unbound_at_this_structure_or_too_weakly_bound_for_a_rate_in": ["RPBE"]}, "in_rev-vdW-DF2": {"bonded": "N to 1 Ru", "bonds_to_the_slab_Å": {"N5–Ru(s)": [2.24]}, "own_bonds_Å": {"C1–N5": 1.48, "N5–C7": 1.48}, "bader_charge_e": 0.1, "bader_charges_e": {"C1": 0.29, "N5": -0.95, "C7": 0.29}, "work_function_eV": {"clean": 5.3, "with_it": 4.24}, "d_band_centre_of_the_bonded_atoms_when_clean_eV": -1.46, "largest_move_of_a_slab_atom_Å": 0.08, "wavenumbers_cm-1": "53 66 78 193 222 270 280 364 438 868 958 983 1027 1102 1164 1213 1371 1390 1396 1404 1426 1433 1438 2891 2893 2959 2961 2993 2994 3287", "structure_Å": "C1 0.00 0.00 2.98; H2 -0.97 0.48 2.81; H3 0.19 -0.06 4.07; H4 -0.03 -1.02 2.56; N5 1.06 0.79 2.31; H6 1.95 0.27 2.41; C7 1.22 2.10 2.98; H8 0.31 2.70 2.81; H9 2.08 2.63 2.55; H10 1.37 1.96 4.07; Ru(s) 0.98 0.83 0.08"}, "run_times": ["a search for a fragment's poses with the learned potential PET-MAD (74 atoms): 443 s on 16 vCPUs (AMD EPYC).", "relaxations with a learned potential, and not DFT (74 atoms): 23 s on one shared H100.", "rev-vdW-DF2 relaxation of a slab, 3 runs (64 to 74 atoms): 29 to 98 s each on 16 vCPUs (AMD EPYC).", "rev-vdW-DF2 single point on a slab, with a search for lower electronic states, 3 runs (64 to 74 atoms): 16 to 324 s each on 16 vCPUs (AMD EPYC).", "r²SCAN+rVV10 single point on a slab, with a search for lower electronic states, 2 runs (64 to 74 atoms): 130 to 197 s each on 16 vCPUs (AMD EPYC).", "optB88-vdW single point on a slab, with a search for lower electronic states, 2 runs (64 to 74 atoms): 32 to 65 s each on 16 vCPUs (AMD EPYC).", "RPBE single point on a slab, with a search for lower electronic states, 2 runs (64 to 74 atoms): 24 to 50 s each on 16 vCPUs (AMD EPYC).", "rev-vdW-DF2 force constants of an adsorbate by finite differences in the DFT code, 2 runs (74 atoms): 464 to 534 s each on 16 vCPUs (AMD EPYC)."]}